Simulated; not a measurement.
{"formula": "Ho2Si2O7", "space_group": "Pnma", "property": "effective masses", "method": {"name": "r²SCAN without spin–orbit coupling or phonons, as the bare bands' conductivity masses, averaged over each edge's carriers at 300 K", "program": "Our DFT code and BoltzTraP2 26.3.1"}, "notes": ["A carrier's mass is the harmonic mean over directions.", "The distance to the next band is the least at one k-point, among the states within 0.1 eV of the edge.", "Real 4f levels, which are left out, can lie within the gap, and then take the place of a band edge.", "Values are capped at 50 mₑ. A heavier mass is only rough, and the interpolation's noise can make it far too light.", "The remaining notes are on the crystal's structure and ground state.", "Ho is calculated as trivalent, with its 4f electrons held in the core, so their moment and levels are left out. Its PAW file is pslibrary's, regenerated with an added f projector that was set by agreement with VASP.", "The gap in r²SCAN is usually too narrow, but the 4f levels that are left out, above all Pr's and Tb's, can really lie inside a wide gap, and make the real one narrower still."], "caution": "Some of these results are doubtful; see the notes after them.", "values": {"electron_mass_mₑ": 0.46, "electron_masses_by_direction_mₑ": {"along b": 0.43, "along c": 0.47, "along a": 0.48}, "electron_density_of_states_mass_mₑ": 0.46, "effective_density_of_conduction_states_at_300_K_per_cm3": 7.7e+18, "conduction_bottom_at": "Γ", "distance_to_the_next_conduction_band_eV": 0.67, "hole_mass_mₑ": 4.5, "hole_masses_by_direction_mₑ": {"along b": 2.5, "along c": 4.0, "along a": "over 50"}, "hole_density_of_states_mass_mₑ": 6.3, "effective_density_of_valence_states_at_300_K_per_cm3": 4e+20, "valence_top_at": "Γ", "distance_to_the_next_valence_band_eV": 0.0}, "structure": {"cell": {"a": 13.592, "b": 8.091, "c": 5.014}, "sites": [["Ho", "8d", 0.1252, 0.0105, 0.1612], ["Si", "4c", 0.182, 0.25, 0.6216], ["Si", "4c", 0.4587, 0.25, 0.1248], ["O", "4c", 0.0799, 0.25, 0.4372], ["O", "4c", 0.1554, 0.25, 0.9339], ["O", "4c", 0.399, 0.25, 0.8464], ["O", "8d", 0.0481, 0.5799, 0.7918], ["O", "8d", 0.2335, 0.0846, 0.5092]], "relaxed_in": "r²SCAN", "starting_structure": "a calculated one from the Open Quantum Materials Database"}, "ground_state": {"method": "r²SCAN", "program": "our DFT code", "energy_above_hull_meV_per_atom": 8, "magnetic_order_without_4f_moments": "none"}, "notes_on_the_results": {"notes": ["Holes, whose edge lies at Γ: 2.46 mₑ along b, 3.97 along c and 140 along a, with a harmonic mean of 4.51. Their density-of-states mass, with all bands and valleys, is 6.30 mₑ. At the edge's own wavevector, the next band lies 0.01 eV lower. Among the states within 0.1 eV of the edge, that vertical distance falls to zero.", "The remaining notes are on the crystal's structure and ground state.", "The crystal lies 8 meV per atom above another structure of this formula, one built by analogy with a form of Er₂Si₂O₇, in space group C2/m."], "on_the_method": {"known_error": "We have no test on bands as narrow as its holes', whose masses depend strongly on the functional, and whose real carriers often hop as small polarons."}}, "run_times": {"this_property": ["Our DFT code, r²SCAN single point with band energies, 6 runs (44 atoms, 24 k-points): from 21 s (bands at 30 k-points) to 79 s (bands at 320 k-points) on 16 vCPUs (AMD EPYC), summing to 5.2 min.", "Our DFT code, r²SCAN single point with band energies (44 atoms, 24 k-points, bands at 1 k-point): 34 s on 4 vCPUs (AMD EPYC).", "BoltzTraP2, band interpolation and Boltzmann transport (44 atoms, 10 bands, 459 irreducible k-points): 19 s on 4 vCPUs (AMD EPYC).", "Together these used 87 vCPU-minutes."]}}